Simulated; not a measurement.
{"formula": "LiScCr2O8", "space_group": "I-4m2", "property": "Bader charges", "method": {"name": "r²SCAN, with Bader's analysis of the density", "program": "our DFT code", "known_error": "In our tests on over 100 crystals, our DFT code's and VASP's mean charges of an element differed by 0.01 e in the median, and by about 0.3 e at most, in perchlorates, where our DFT code's match a calculation with all the electrons."}, "notes": ["A Bader charge is not an oxidation state: in a salt it's usually smaller, and in an alloy it also counts how the atoms share the space.", "Our own script averages the atoms' charges, and gives any maximum of the density on a bond between two like atoms of a non-metal or metalloid to those atoms.", "The remaining notes are on the crystal's structure and ground state.", "The gap in r²SCAN is typically 20 to 30% too narrow, by our tests."], "structure": {"cell": {"a": 6.799, "c": 5.966}, "sites": [["Li", "2a", 0, 0, 0], ["Sc", "2c", 0, 0.5, 0.25], ["Cr", "2b", 0, 0, 0.5], ["Cr", "2d", 0, 0.5, 0.75], ["O", "8i", 0.1949, 0, 0.6605], ["O", "8i", 0.3129, 0, 0.0764]], "relaxed_in": "r²SCAN", "starting_structure": "a calculated one from the Alexandria database"}, "values": {"mean_charges_e": {"Li": 0.93, "Sc": 2.18, "Cr": 2.2, "O": -0.94}, "mean_basin_volumes_Å3": {"Li": 3.4, "Sc": 8.4, "Cr": 6.9, "O": 14.1}}, "ground_state": {"method": "r²SCAN", "program": "our DFT code", "energy_above_hull_meV_per_atom": 10, "magnetic_order": "none"}, "run_times": {"this_property": ["Our DFT code, r²SCAN single point with Bader charges (12 atoms, 256 k-points): 23 s on 4 vCPUs (Intel Xeon)."]}}